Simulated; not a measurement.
{"formula": "ZnMnFe4O8", "space_group": "F-43m", "property": "relaxed structure and formation energy", "method": {"name": "r²SCAN+U (U = 1.7 eV on Mn and 2.5 eV on Fe)", "program": "dft", "known_error": "On oxides and halides with a U in our tests, it missed measured formation enthalpies by 0.03 eV per atom and volumes by 1% on average. Its competing phases and elements may have used any of our builds. Put on one zero, their energies agreed within 0.13 meV per atom in nine of ten, but about one magnetic run in fifty ended in another state."}, "notes": ["A learned potential took the relaxation's first steps, and DFT finished it. No distortion of lower symmetry was looked for, except any that an order of spins or orbitals brings, so the crystal may be unstable against one.", "The hull is built from a list of measured and predicted phases of these elements, in the same method. Most of those were relaxed by a learned potential and then loosely by DFT, which in a few left the potential's cell as it was.", "The energies of the metals with a U, and of O₂, F₂ and Cl₂, each have a shift that is fitted to measured formation enthalpies.", "A label such as O1 counts that element's sites, in the structure's order.", "The formation energy is relative to hcp Zn, Mn's fitted energy, Fe's fitted energy and O₂'s fitted energy.", "Our list of phases has no other structure of this formula, so none was compared.", "The relaxed crystal is itself among the listed phases, one from the Materials Project.", "In our tests on oxides, the gap in r²SCAN with a U missed measured ones by 0.5 eV on average, and was about as often too wide as too narrow.", "r²SCAN+U can choose the wrong magnetic order, or give one to a crystal that really has none."], "structure": {"cell": {"a": 8.492}, "sites": [["Zn", "4a", 0, 0, 0], ["Mn", "4c", 0.25, 0.25, 0.25], ["Fe", "16e", 0.6247, 0.6247, 0.6247], ["O", "16e", 0.3862, 0.3862, 0.3862], ["O", "16e", 0.8652, 0.8652, 0.8652]], "relaxed_in": "r²SCAN+U (U = 1.7 eV on Mn and 2.5 eV on Fe)", "before_relaxation": {"source": "a calculated one from the Materials Project", "space_group": "F-43m", "cell": {"a": 8.565}, "sites": [["Zn", "4a", 0, 0, 0], ["Mn", "4c", 0.25, 0.25, 0.25], ["Fe", "16e", 0.6246, 0.6246, 0.6246], ["O", "16e", 0.3872, 0.3872, 0.3872], ["O", "16e", 0.8646, 0.8646, 0.8646]]}}, "values": {"formation_energy_eV_per_atom": -1.766, "energy_above_hull_meV_per_atom": 0, "band_gap_eV": 1.33, "gap_is_direct": true, "least_direct_gap_eV": 1.33, "density_g_per_cm3": 5.12, "volume_Å3_per_atom": 10.94, "magnetic_order": "ferrimagnetic", "kind_of_order_is_decided_in_this_method": true, "net_moment_μB_per_formula_unit": 15.0, "dimensions_of_bonding": 3, "is_polar": false, "nearest_neighbours_Å": {"Zn–O": 1.98, "Mn–O": 2.0, "Fe–O": 2.03}, "neighbours": {"Zn": "4 O at 1.98 Å [ZnO₄ tetrahedron]", "Mn": "4 O at 2.00 Å [MnO₄ tetrahedron]", "Fe": "6 O (3 at 2.03 and 3 at 2.05 Å) [FeO₆ octahedron, angles 85 to 95°]", "O1": "1 Mn at 2.00 Å and 3 Fe at 2.03 Å", "O2": "1 Zn at 1.98 Å and 3 Fe at 2.05 Å"}, "shortest_distances_of_other_pairs_Å": {"Fe–Fe": 3.0, "Mn–Fe": 3.52, "Zn–Fe": 3.52, "Zn–Mn": 3.68}, "lowest_mixture_of_other_formulas": [{"formula": "MnFe2O4", "space_group": "Fd-3m", "share_of_atoms": 0.5, "formation_energy_eV_per_atom": -1.826}, {"formula": "ZnFe2O4", "space_group": "Fd-3m", "share_of_atoms": 0.5, "formation_energy_eV_per_atom": -1.705, "structure_is_from": "the Materials Project"}], "energy_above_that_mixture_meV_per_atom": 0}, "measured": ["Measured on Mn0.5Zn0.5Fe2O4 (alloy, spinel, Fd-3m): density 5240.5 kg/m³ (powder, nanostructure, X-ray density, nanocrystalline, nominal composition, secondary Fe2O3 phase present, X-ray diffraction).", "Measured on Mn0.5Zn0.5Fe2O4 (alloy, spinel, Fd-3m): saturation moment per atom 1 μB."], "notes_on_the_results": {"notes": ["Through its 4 O, Zn shares corners with 12 Fe. Through its 4 O, Mn shares corners with 12 Fe. Through its 6 O, Fe shares edges with 6 Fe, and corners with 3 Zn and 3 Mn.", "Occupations of the d shells' natural orbitals, out of 1 for each spin, with U = 2.5 eV on Fe and 1.7 eV on Mn: Mn, majority 0.99 × 2, 0.97 × 3 and minority 0.09 × 3, 0.04 × 2; Fe, majority 1.00 × 3, 0.99 × 2 and minority 0.28 × 2, 0.09, 0.08 × 2.", "The band gap is direct, at Γ. Both edges of the gap belong to the minority spin."]}, "run_times": {"relaxation_and_ground_state": ["r²SCAN+U single point, 12 runs (spin-polarised): from 6 s (14 atoms, 4×4×4 k-mesh, light settings) to 26 s (28 atoms, 32 k-points, light settings) on 4 vCPUs, summing to 2.2 min.", "r²SCAN+U single point (28 atoms, 32 k-points, spin-polarised, light settings): 5 s on 16 vCPUs (AMD EPYC 9R05).", "r²SCAN+U relaxation, 2 runs (14 atoms, 4×4×4 k-mesh, spin-polarised, 5 steps): 9 to 12 s each on 4 vCPUs (AMD EPYC).", "r²SCAN+U single point (14 atoms, 4×4×4 k-mesh, spin-polarised): 13 s on 4 vCPUs (AMD EPYC 9R45).", "r²SCAN+U single point with band energies, 2 runs (14 atoms, 6×6×6 k-mesh, spin-polarised): 15 s (bands at 33 k-points) and 17 s (bands at 2 k-points) on 4 vCPUs.", "Together these used 15 vCPU-minutes."]}}